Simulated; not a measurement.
{"formula": "K4PbO4", "space_group": "P-1", "property": "refractive index and optical absorption", "method": {"name": "r²SCAN by independent particles, moved to HSE06's gap, without excitons, local fields, phonons or spin–orbit coupling", "program": "dft", "known_error": "In our tests on 54 crystals with direct gaps over 1.2 eV, it missed the refractive index measured below the gap by 3% on average, while Abbe numbers were about a quarter too high, and absorption near the edge was often only half the measured."}, "notes": ["If p, d or f levels of Pb form a band edge, spin–orbit coupling mixes them, which can brighten a weak or forbidden transition, though not one that parity forbids, and can shrink the spread between polarisations.", "The onsets share the error of HSE06's gap. In our tests on 150 semiconductors to which it gave 1 to 4 eV, HSE06 missed the measured gap by 0.3 eV on average, and was up to about 1 eV too narrow in ionic ones.", "The remaining notes are on the crystal's structure and ground state.", "The gap in r²SCAN is typically 20 to 30% too narrow, by our tests."], "structure": {"cell": {"a": 6.586, "b": 6.578, "c": 9.886, "alpha": 71.59, "beta": 79.6, "gamma": 67.54}, "sites": [["K", "2i", 0.2282, 0.4565, 0.1109], ["K", "2i", 0.2446, 0.2593, 0.5224], ["K", "2i", 0.2537, 0.9126, 0.3249], ["K", "2i", 0.2728, 0.0136, 0.9379], ["Pb", "2i", 0.2824, 0.6529, 0.7449], ["O", "2i", 0.0256, 0.7978, 0.8825], ["O", "2i", 0.1321, 0.6587, 0.5762], ["O", "2i", 0.4766, 0.8581, 0.6941], ["O", "2i", 0.4779, 0.3312, 0.8609]], "relaxed_in": "r²SCAN", "starting_structure": "a measured one from the Crystallography Open Database"}, "values": {"refractive_index_at_long_wavelengths": 1.75, "electronic_permittivity": 3.05, "refractive_index_at_589_nm": 1.81, "refractive_index_at_589_nm_by_polarisation": {"at 50° from c": 1.79, "at 9° from b": 1.81, "at 43° from a": 1.85}, "birefringence_at_long_wavelengths": 0.049, "birefringence_at_589_nm": 0.055, "abbe_number": 13, "onset_of_direct_absorption_at_1_per_μm_eV": 3.26, "onset_above_band_gap_eV": 0.03, "onset_of_direct_absorption_at_10_per_μm_eV": 3.6, "direct_absorption_at_589_nm_per_μm": 0, "efficiency_of_an_ideal_solar_cell_0.5_μm_thick_by_direct_absorption_percent": 2.5}, "ground_state": {"method": "r²SCAN", "program": "dft", "energy_above_hull_meV_per_atom": 0, "magnetic_order": "none"}, "notes_on_the_results": {"notes": ["Every transition is moved up by 0.99 eV, which makes the least direct gap 3.23 eV, as in HSE06. That is also its band gap.", "The transition across r²SCAN's least direct gap, at Γ, is weak: its Kane energy 2|p|²/m is 0.76 eV, as a mean over polarisations. No transition at that point up to 3.0 eV higher has a mean Kane energy of 1 eV.", "Some polarisation reaches 1 per μm at 3.23 eV, and at 3.34 eV all of them do, a spread of 0.11 eV. The first polarisation lies at 34° from c and the last at 44° from a, 89° apart.", "Up to 10 eV, the mean ε₂, smoothed, has peaks of 3.8 at 4.4 eV, 3.0 at 6.1 eV, 3.3 at 8.0 eV and 2.4 at 9.4 eV."]}, "run_times": {"this_property": ["HSE06 single point with band energies (18 atoms, 30 k-points, bands at 6 k-points): 35 s on 16 vCPUs (AMD EPYC).", "r²SCAN single point with independent-particle optics, 2 runs (18 atoms, 60 k-points): 13 s (1 k-point for the optics, 30 empty bands) and 3.4 min (72 empty bands) on 16 vCPUs (AMD EPYC).", "Together these used 67 vCPU-minutes."]}}